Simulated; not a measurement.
{"formula": "LaRh4In6", "space_group": "I-42m", "property": "relaxed structure and formation energy", "method": {"name": "r²SCAN", "program": "dft", "known_error": "On alloys and other crystals with few anions or none in our tests, it missed measured formation enthalpies by 0.05 eV per atom and volumes by 1.5% on average. Its competing phases and elements may have used any of our builds. Put on one zero, their energies agreed within 0.13 meV per atom in nine of ten, but about one magnetic run in fifty ended in another state."}, "notes": ["A learned potential took the relaxation's first steps, and DFT finished it. No distortion of lower symmetry was looked for, except any that an order of spins or orbitals brings, so the crystal may be unstable against one.", "The hull is built from a list of measured and predicted phases of these elements, in the same method. Most of those were relaxed by a learned potential and then loosely by DFT, which in a few left the potential's cell as it was.", "In our tests the cohesive energies of 22 transition metals missed by 0.4 eV per atom on average, and a compound carries its elements' errors in proportion.", "The states at the Fermi level are averaged over about 0.1 eV.", "A label such as In1 counts that element's sites, in the structure's order.", "The formation energy is relative to double hcp La, fcc Rh and tetragonal In.", "Our list of phases has no other structure of this formula, so none was compared."], "values": {"formation_energy_eV_per_atom": -0.534, "energy_above_hull_meV_per_atom": 66, "cohesive_energy_eV_per_atom": 4.18, "band_gap_eV": 0.0, "states_at_fermi_level_per_eV_per_atom": 0.52, "unenhanced_sommerfeld_coefficient_mJ_per_K2_per_mol_of_atoms": 1.22, "density_g_per_cm3": 8.63, "volume_Å3_per_atom": 21.68, "magnetic_order": "none", "dimensions_of_bonding": 3, "is_polar": false, "nearest_neighbours_Å": {"Rh–In": 2.63, "La–Rh": 3.24}, "neighbours": {"La": "4 Rh at 3.24 Å and 12 In (4 at 3.41, 4 at 3.46 and 4 at 3.77 Å)", "Rh": "6 In at 2.63 to 2.77 Å, 2 Rh at 2.86 Å and 1 La at 3.24 Å", "In1": "4 Rh at 2.65 Å, 4 In at 3.26 Å and 2 La at 3.46 Å", "In2": "4 Rh (1 at 2.63, 1 at 2.76 and 2 at 2.77 Å), 3 In (2 at 3.26 and 1 at 3.45 Å) and 2 La at 3.41 and 3.77 Å [4 more In at 3.73 Å]"}, "lowest_mixture_of_other_formulas": [{"formula": "Rh5In6", "space_group": "P-3m1", "share_of_atoms": 0.6, "formation_energy_eV_per_atom": -0.512, "structure_is_from": "our own calculations"}, {"formula": "LaRhIn2", "space_group": "Cmcm", "share_of_atoms": 0.291, "formation_energy_eV_per_atom": -0.772, "structure_is_from": "the Materials Project"}, {"formula": "LaRhIn4", "space_group": "Cmcm", "share_of_atoms": 0.109, "formation_energy_eV_per_atom": -0.627, "structure_is_from": "Alexandria"}], "energy_above_that_mixture_meV_per_atom": 66}, "structure": {"cell": {"a": 6.928, "c": 9.938}, "sites": [["La", "2a", 0, 0, 0], ["Rh", "8i", 0.1774, 0.1774, 0.4262], ["In", "4c", 0, 0.5, 0], ["In", "8i", 0.1762, 0.1762, 0.7041]], "relaxed_in": "r²SCAN", "before_relaxation": {"source": "a calculated one from the Alexandria database", "space_group": "I-42m", "cell": {"a": 6.966, "c": 10.06}, "sites": [["La", "2a", 0, 0, 0], ["Rh", "8i", 0.1782, 0.1782, 0.4269], ["In", "4c", 0, 0.5, 0], ["In", "8i", 0.1764, 0.1764, 0.7047]]}}, "notes_on_the_results": {"notes": ["No lower state came from starting with parallel or opposed spins."]}, "run_times": {"relaxation_and_ground_state": ["The learned potential PET-MAD, first guess at the structure, which DFT may not use (11 atoms): 12 s on 4 vCPUs (AMD EPYC).", "r²SCAN single point, 8 runs (11 atoms): from 11 s (5×5×5 k-mesh, light settings) to 25 s (5×5×5 k-mesh, spin-polarised, light settings) on 4 vCPUs (AMD EPYC), summing to 2.5 min.", "r²SCAN single point, 4 runs (spin-polarised, light settings): from 13 s to 15 s (both of those: 22 atoms, 64 k-points) on 16 vCPUs (AMD EPYC), summing to 56 s.", "r²SCAN relaxation (11 atoms, 200 k-points, 4 steps): 13 s on 16 vCPUs (AMD EPYC).", "r²SCAN single point with band energies (11 atoms, 200 k-points, bands at 106 k-points): 13 s on 16 vCPUs (AMD EPYC).", "Together these used 33 vCPU-minutes."]}}